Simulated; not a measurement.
{"formula": "RbZr2(AsO4)3", "space_group": "R-3c", "property": "Bader charges", "method": {"name": "r²SCAN, with Bader's analysis of the density", "program": "our DFT code", "known_error": "In our tests on over 100 crystals, our DFT code's and VASP's mean charges of an element differed by 0.01 e in the median, and by about 0.3 e at most, in perchlorates, where our DFT code's match a calculation with all the electrons."}, "notes": ["A Bader charge is not an oxidation state: in a salt it's usually smaller, and in an alloy it also counts how the atoms share the space.", "Our own script averages the atoms' charges, and gives any maximum of the density on a bond between two like atoms of a non-metal or metalloid to those atoms.", "The remaining notes are on the crystal's structure and ground state.", "The gap in r²SCAN is typically 20 to 30% too narrow, by our tests."], "values": {"mean_charges_e": {"Rb": 0.91, "Zr": 2.8, "As": 2.92, "O": -1.27}, "mean_basin_volumes_Å3": {"Rb": 28.1, "Zr": 10.1, "As": 7.8, "O": 17.8}}, "structure": {"cell": {"a": 9.046, "c": 25.158}, "sites": [["Rb", "6b", 0, 0, 0], ["Zr", "12c", 0, 0, 0.1491], ["As", "18e", 0.281, 0, 0.25], ["O", "36f", 0.03, 0.195, 0.9014], ["O", "36f", 0.0576, 0.2091, 0.197]], "relaxed_in": "r²SCAN", "starting_structure": "a calculated one from the Materials Project"}, "ground_state": {"method": "r²SCAN", "program": "our DFT code", "energy_above_hull_meV_per_atom": 0, "magnetic_order": "none"}, "notes_on_the_results": {"notes": ["The basins leave out 4% of the cell, where the density is under 0.001 electrons per bohr³."]}, "run_times": {"this_property": ["Our DFT code, r²SCAN single point with Bader charges (36 atoms, 4×4×4 k-mesh): 22 s on 16 vCPUs (AMD EPYC)."]}}